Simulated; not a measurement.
{"formula": "MoS2", "space_group": "P6_3/mmc", "property": "a dopant's or impurity's charge states, levels and formation energy", "of": {"defect": "Re on Mo's site"}, "series": ["Guests on Mo's site in MoS2 (P6_3/mmc)", "Re on Mo's site in different crystals"], "results": {"r²SCAN+rVV10": {"method": {"name": "r²SCAN+rVV10 supercell at one k-point, searched from several starting structures in PBEsol, corrected for its size, and set against HSE06's band edges, with the energies of the states that are stable or nearly so from a larger supercell of 114 atoms at four k-points", "program": "VASP 6.6.1 for the supercells and the alignment of the band edges, and our DFT code for the host's permittivities, gap in HSE06 and competing phases, with our own scripts for the search, the relaxations and the size correction", "known_error": "As it's run here, against 33 measured levels of 4d and 5d metals on a site (21 in Si or Ge), this method was 0.18 eV off on average, or 14% of the gap (35% at worst), and mostly too high, where guessing mid-gap is 26% off. Any that it didn't find in the gap (5) count as at its edge. That passed our mark. The tests of the method as it's run here weren't blind: the calculation, and our rules for which values count, were refined after results on those cases had been seen, though nothing was fitted to them. Formation energies were checked only for 8 interstitial 3d metals in Si, and were 0.43 eV (16%) from measured ones on average, and mostly too low.", "formation_energies": "They are VASP's, all lowered by 0.04 eV, which is our DFT code's difference from it on single points at a charge of +1, each with its own elements. That is because VASP's PAW files here are lighter."}, "values": {"host_band_gap_in_HSE06_eV": 1.48, "stable_charges": [1, 0, -1], "transition_levels": [{"charges": "+1/0", "above_valence_band_eV": 1.13, "below_conduction_band_eV": 0.34}, {"charges": "0/-1", "above_valence_band_eV": 1.45, "below_conduction_band_eV": 0.03}], "formation_energy_with_fermi_level_at_valence_band_top_eV": {"+1": 0.85, "0": 1.99, "-1": 3.43}, "formation_energy_with_fermi_level_in_mid_gap_eV": 1.59, "growth_for_these_energies": {"chemical_potentials_from_elements_at_0_K_eV": {"Re": 0.0, "Mo": 0.0}}, "unpaired_electrons": {"+1": 0, "0": 1, "-1": 0}, "capture_of_a_carrier": {"check_of_the_relaxation_energy": {"method": "r²SCAN+rVV10 in VASP, on its own structures, corrected for each cell's size", "in_the_first_supercell_at_one_k_point_eV": 0.19, "in_114_atoms_with_four_k_points_eV": 0.17}, "charge_before": 0, "captures": "hole", "zero_phonon_line_eV": 1.13, "relaxation_energy_eV": 0.19, "mean_phonon_energy_meV": 24, "huang_rhys_factor": 7.9, "classical_barrier_to_nonradiative_capture_eV": 1.2, "emission_peak_if_radiative_eV": 0.95, "emission_width_at_300_K_eV": 0.24}}, "bader_charges": {"method": "Bader's partition of r²SCAN+rVV10's density in our DFT code, on VASP's structures and spins, in units of e. They are usually much smaller than formal charges.", "by_the_cell's_charge": {"+1": {"guest": 1.06, "atom_that_it_replaces": 1.32, "nearest_neighbours": [{"element": "S", "count": 6, "mean_charge": -0.58, "in_the_perfect_crystal": -0.66}]}, "0": {"guest": 1.04, "atom_that_it_replaces": 1.32, "nearest_neighbours": [{"element": "S", "count": 6, "mean_charge": -0.62, "in_the_perfect_crystal": -0.66}]}, "−1": {"guest": 0.99, "atom_that_it_replaces": 1.32, "nearest_neighbours": [{"element": "S", "count": 6, "mean_charge": -0.64, "in_the_perfect_crystal": -0.66}]}}}, "second_code": {"method": "Our DFT code repeated the stable states in r²SCAN+rVV10 as single points on VASP's structures and spins, with its own PAW files and its own energies of the elements. It then searched each for a lower electronic state, with the spin free and the atoms held. The structures, the band edges, any change in a larger supercell and any hydrogen-like estimate are taken from the first calculation, so those aren't checked.", "levels_above_valence_band": {"(+1/0)": {"VASP_eV": 1.13, "dft_eV": 1.13, "difference_as_percent_of_the_gap": -0.2}, "(0/−1)": {"VASP_eV": 1.45, "dft_eV": 1.44, "difference_as_percent_of_the_gap": -0.5}}, "formation_energy_from_the_elements_in_mid_gap": {"VASP_eV": 1.63, "dft_eV": 1.59, "difference_as_percent": -2.2}, "search_by_charge": {"+1": "It found no state more than 0.05 eV lower.", "0": "It found no state more than 0.05 eV lower.", "−1": "It found no state more than 0.05 eV lower."}}, "g0w0": {"method": "Our DFT code ran G₀W₀ from r²SCAN, without spin–orbit coupling, on the host's own cell, with a k-mesh of 5×5×2, and on the defect's closed shells, with the supercell's 54 sites and one k-point. A closed shell's quasiparticle gives the level with the atoms held, and our own code corrects that for the cell's size, taking its charge as a point. It also adds the change that treating the layers as dielectric slabs makes to r²SCAN+rVV10's level in that cell. VASP's energy of the relaxation that follows is added where an electron leaves, and subtracted where one arrives. A level that takes several electrons at once is the mean of its steps. These levels weren't converged in the cell's size or checked against measurements, and a d or f level can depend strongly on the functional from which G₀W₀ starts.", "host's_gap_eV": 1.41, "levels": {"(+1/0)": {"r²SCAN+rVV10's_level_as_percent_of_HSE06's_gap": 77, "G₀W₀'s_level_above_its_valence_band_eV": 1.01, "as_percent_of_its_gap": 72, "steps": [{"from_charge": 1, "to_charge": 0, "G₀W₀'s_level_with_the_atoms_held_eV": 1.09, "r²SCAN+rVV10's_relaxation_energy_eV": 0.09, "change_in_a_larger_supercell_eV": 0.01}]}, "(0/−1)": {"r²SCAN+rVV10's_level_as_percent_of_HSE06's_gap": 98, "doubt": "Our DFT code warned of this quasiparticle, or it mixes several of r²SCAN's orbitals.", "G₀W₀'s_level_above_its_valence_band_eV": 1.46, "as_percent_of_its_gap": 103, "steps": [{"from_charge": -1, "to_charge": 0, "G₀W₀'s_level_with_the_atoms_held_eV": 1.37, "r²SCAN+rVV10's_relaxation_energy_eV": 0.13, "change_in_a_larger_supercell_eV": -0.04}]}}}}, "HSE06": {"method": {"name": "HSE06 supercell at one k-point, with the atoms relaxed from where r²SCAN+rVV10 left them after a search in PBEsol, and corrected for its size, with r²SCAN+rVV10's changes of energy in a larger supercell of 114 atoms at four k-points", "program": "Our DFT code, after the semilocal runs in VASP 6.6.1, with our own scripts for the search, the relaxations and the size correction", "known_error": "As it's run here, against 33 measured levels of 4d and 5d metals on a site (21 in Si or Ge), this method was 0.12 eV off on average, or 10% of the gap (32% at worst), and mostly too high, where guessing mid-gap is 26% off. Any that it didn't find in the gap (6) count as at its edge. That passed our mark. The tests of the method as it's run here weren't blind: the calculation, and our rules for which values count, were refined after results on those cases had been seen, though nothing was fitted to them."}, "values": {"host_band_gap_eV": 1.35, "stable_charges": [1, 0, -1], "transition_levels": [{"charges": "+1/0", "above_valence_band_eV": 1.0, "below_conduction_band_eV": 0.34}, {"charges": "0/-1", "above_valence_band_eV": 1.34, "below_conduction_band_eV": 0.0}]}}, "DD-RSH-CAM": {"method": {"name": "DD-RSH-CAM supercell at one k-point, with the atoms relaxed from where r²SCAN+rVV10 left them after a search in PBEsol, and corrected for its size, with r²SCAN+rVV10's changes of energy in a larger supercell of 114 atoms at four k-points", "program": "Our DFT code, after the semilocal runs in VASP 6.6.1, with our own scripts for the search, the relaxations and the size correction", "known_error": "As it's run here, against 31 measured levels of 4d and 5d metals on a site (21 in Si or Ge), this method was 0.17 eV off on average, or 13% of the gap (32% at worst), and mostly too high, where guessing mid-gap is 25% off. Any that it didn't find in the gap (6) count as at its edge. That passed our mark. It gave no value for 2 more. The tests of the method as it's run here weren't blind: the calculation, and our rules for which values count, were refined after results on those cases had been seen, though nothing was fitted to them."}, "values": {"host_band_gap_eV": 1.38, "stable_charges": [1, 0, -1], "transition_levels": [{"charges": "+1/0", "above_valence_band_eV": 0.99, "below_conduction_band_eV": 0.38}, {"charges": "0/-1", "above_valence_band_eV": 1.36, "below_conduction_band_eV": 0.01}]}}}, "formation_energy_from_the_elements_in_mid_gap": {"about": "The guest comes from its element at 0 K, and any atom that it replaces returns to its own, so no compound limits their chemical potentials. The Fermi level is in the middle of HSE06's gap, and each method has its own lowest charge there. The elements have r²SCAN's structures and magnetic orders in each method, but for weak moments and moves worth under 0.05 eV, and any change that r²SCAN found in a larger supercell is added in each. Unless it's noted otherwise, the r²SCAN and rev-vdW-DF2 values are VASP's, shifted by our DFT code's difference from it on single points in r²SCAN. The HSE06 value comes from the same code and supercells as its levels, with no dispersion forces. The rev-vdW-DF2 value comes from single points in VASP on r²SCAN's structures and spins, at each charge within 0.5 eV of the lowest in r²SCAN. HSE06's and rev-vdW-DF2's formation energies haven't been checked against measurements. HSE06's value rests on elemental Mo and Re, and a hybrid is poorly suited to a metal with partly filled d bands.", "r²SCAN+rVV10": {"program": "VASP, shifted towards our DFT code", "charge": 1, "energy_eV": 1.59}, "HSE06": {"program": "our DFT code", "charge": 1, "energy_eV": 1.54, "by_charge_with_fermi_level_at_valence_band_top_eV": {"+1": 0.87, "0": 1.87, "−1": 3.21}}, "rev-vdW-DF2": {"program": "VASP, shifted towards our DFT code", "charge": 1, "energy_eV": 1.6}, "agreement": {"on_the_sign": "they agree", "spread_eV": 0.06, "spread_as_percent_of_the_mean_size": 4}}, "explaining_quantities": {"about": "These are for the first supercell, and the charges that came out stable, except those whose energy is only an estimate. Each functional relaxes from the last one's structure, and stops once it's predicted to gain under 8 meV more (16 in r²SCAN, after its first step), so distances may be a few hundredths of an Å off its own minimum, or still the last one's. One k-point can split bonds that should be equal, by as much as 6% for a soft centre in a narrow gap, and so a splitting of that size doesn't show a real distortion. A guest's move off its site may be false too. Orbitals are Kohn–Sham ones at the supercell's one k-point, which misses the band edges, and count from that functional's own valence-band top with no correction for the cell's charge, so they aren't transition levels. The nearest atoms needn't all be bonded.", "host_band_edges_on_r²SCAN+rVV10's_structure_with_the_mean_potentials_aligned": {"r²SCAN+rVV10": {"valence_band_top_eV": 0.0, "conduction_band_bottom_eV": 1.02}, "HSE06": {"valence_band_top_eV": -0.29, "conduction_band_bottom_eV": 1.19}}, "host_static_permittivity_in_r²SCAN_principal_values": [5.8, 14.8, 14.8], "r²SCAN+rVV10": {"moments_and_shares": "within VASP's atomic spheres", "nearest_atoms_of_the_replaced_atom_Å": {"S": [2.4, 2.4, 2.4, 2.4, 2.4, 2.41]}, "by_charge": {"+1": {"no_atom_moved_in_this_functional": true, "nearest_atoms_Å": {"S": [2.38, 2.38, 2.39, 2.39, 2.39, 2.39]}, "guest_off_its_site_Å": 0.02, "largest_move_of_a_host_atom_Å": 0.03, "the_cell's_moment_μB": 0, "highest_filled_orbital": {"eV": -0.37, "percent_on_the_guest": 1}, "lowest_empty_orbital": {"eV": 0.76, "percent_on_the_guest": 28}}, "0": {"no_atom_moved_in_this_functional": true, "nearest_atoms_Å": {"S": [2.37, 2.37, 2.39, 2.39, 2.4, 2.4]}, "guest_off_its_site_Å": 0.11, "largest_move_of_a_host_atom_Å": 0.07, "the_cell's_moment_μB": 1, "moment_on_the_guest_μB": 0.47, "highest_filled_orbital": {"eV": 0.76, "percent_on_the_guest": 32}, "lowest_empty_orbital": {"eV": 1.2, "percent_on_the_guest": 22}}, "-1": {"no_atom_moved_in_this_functional": true, "nearest_atoms_Å": {"S": [2.35, 2.35, 2.4, 2.41, 2.42, 2.42]}, "guest_off_its_site_Å": 0.23, "largest_move_of_a_host_atom_Å": 0.12, "the_cell's_moment_μB": 0, "highest_filled_orbital": {"eV": 1.01, "percent_on_the_guest": 31}, "lowest_empty_orbital": {"eV": 1.32, "percent_on_the_guest": 0}}}}, "HSE06": {"moments_and_shares": "Hirshfeld's and Voronoi's, in our DFT code", "nearest_atoms_of_the_replaced_atom_Å": {"S": [2.39, 2.39, 2.39, 2.39, 2.39, 2.39]}, "by_charge": {"+1": {"no_atom_moved_in_this_functional": true, "nearest_atoms_Å": {"S": [2.37, 2.37, 2.37, 2.38, 2.38, 2.38]}, "guest_off_its_site_Å": 0.02, "largest_move_of_a_host_atom_Å": 0.03, "the_cell's_moment_μB": 0, "highest_filled_orbital": {"eV": -0.4, "percent_on_the_guest": 1}, "lowest_empty_orbital": {"eV": 1.13, "percent_on_the_guest": 22}}, "0": {"no_atom_moved_in_this_functional": true, "nearest_atoms_Å": {"S": [2.35, 2.35, 2.38, 2.38, 2.39, 2.39]}, "guest_off_its_site_Å": 0.11, "largest_move_of_a_host_atom_Å": 0.07, "the_cell's_moment_μB": 1, "moment_on_the_guest_μB": 0.47, "highest_filled_orbital": {"eV": 0.63, "percent_on_the_guest": 26}, "lowest_empty_orbital": {"eV": 1.68, "percent_on_the_guest": 17}}, "-1": {"nearest_atoms_Å": {"S": [2.32, 2.32, 2.4, 2.4, 2.41, 2.41]}, "guest_off_its_site_Å": 0.27, "largest_move_of_a_host_atom_Å": 0.13, "the_cell's_moment_μB": 0, "highest_filled_orbital": {"eV": 0.99, "percent_on_the_guest": 29}, "lowest_empty_orbital": {"eV": 1.65, "percent_on_the_guest": 0}}}}, "DD-RSH-CAM": {"moments_and_shares": "Hirshfeld's and Voronoi's, in our DFT code", "nearest_atoms_of_the_replaced_atom_Å": {"S": [2.39, 2.39, 2.39, 2.39, 2.39, 2.39]}, "by_charge": {"+1": {"no_atom_moved_in_this_functional": true, "nearest_atoms_Å": {"S": [2.37, 2.37, 2.37, 2.38, 2.38, 2.38]}, "guest_off_its_site_Å": 0.02, "largest_move_of_a_host_atom_Å": 0.03, "the_cell's_moment_μB": 0, "highest_filled_orbital": {"eV": -0.39, "percent_on_the_guest": 1}, "lowest_empty_orbital": {"eV": 1.14, "percent_on_the_guest": 22}}, "0": {"no_atom_moved_in_this_functional": true, "nearest_atoms_Å": {"S": [2.35, 2.35, 2.38, 2.38, 2.39, 2.39]}, "guest_off_its_site_Å": 0.11, "largest_move_of_a_host_atom_Å": 0.07, "the_cell's_moment_μB": 1, "moment_on_the_guest_μB": 0.5, "highest_filled_orbital": {"eV": 0.61, "percent_on_the_guest": 26}, "lowest_empty_orbital": {"eV": 1.69, "percent_on_the_guest": 7}}, "-1": {"nearest_atoms_Å": {"S": [2.32, 2.32, 2.4, 2.4, 2.41, 2.41]}, "guest_off_its_site_Å": 0.26, "largest_move_of_a_host_atom_Å": 0.13, "the_cell's_moment_μB": 0, "highest_filled_orbital": {"eV": 0.98, "percent_on_the_guest": 28}, "lowest_empty_orbital": {"eV": 1.67, "percent_on_the_guest": 0}}}}}, "structure": {"host": {"relaxed_in": "r²SCAN+rVV10", "relaxed_by": "our DFT code", "cell": {"a": 3.173, "c": 12.436}, "sites": [["Mo", "2c", "1/3", "2/3", 0.25], ["S", "4f", "1/3", "2/3", 0.6249]], "starting_structure": "a measured one from the Crystallography Open Database"}, "defect_in_r²SCAN+rVV10": {"supercell_vectors_Å": [[9.52, 0.0, 0.0], [4.76, 8.244, 0.0], [0.0, 0.0, 12.436]], "the_16_nearest_atoms_from_the_guest_by_charge_Å": {"+1": [["S", -1.57, -0.91, 1.55], ["S", -1.57, -0.9, -1.55], ["S", 1.58, -0.91, -1.55], ["S", 1.58, -0.91, 1.55], ["S", 0.0, 1.82, 1.55], ["S", 0.0, 1.82, -1.55], ["Mo", 3.17, 0.0, 0.0], ["Mo", 1.59, 2.74, 0.0], ["Mo", -3.17, 0.0, 0.0], ["Mo", -1.59, 2.74, 0.0], ["Mo", 1.58, -2.75, 0.0], ["Mo", -1.58, -2.75, 0.0], ["S", -3.17, 1.83, 1.56], ["S", 0.0, -3.66, -1.56], ["S", 0.0, -3.67, 1.56], ["S", -3.17, 1.83, -1.56]], "0": [["S", 0.01, 1.76, 1.58], ["S", 0.01, 1.76, -1.58], ["S", -1.53, -1.03, 1.52], ["S", -1.53, -1.03, -1.52], ["S", 1.54, -1.03, -1.52], ["S", 1.55, -1.03, 1.52], ["Mo", -1.56, 2.64, 0.0], ["Mo", 1.58, 2.65, 0.0], ["Mo", -3.16, -0.11, 0.0], ["Mo", 3.16, -0.12, 0.0], ["Mo", -1.58, -2.92, 0.0], ["Mo", 1.59, -2.92, 0.0], ["S", -3.15, 1.71, 1.55], ["S", -3.16, 1.71, -1.55], ["S", 3.18, 1.71, 1.55], ["S", 3.18, 1.71, -1.55]], "-1": [["S", 0.01, 1.7, 1.62], ["S", 0.01, 1.7, -1.63], ["S", -1.49, -1.15, -1.49], ["S", -1.49, -1.15, 1.5], ["S", 1.51, -1.15, 1.5], ["S", 1.51, -1.15, -1.5], ["Mo", -1.54, 2.55, 0.0], ["Mo", 1.56, 2.55, 0.0], ["Mo", -3.14, -0.23, 0.0], ["Mo", 3.15, -0.23, 0.0], ["Mo", -1.58, -3.07, 0.0], ["Mo", 1.59, -3.07, 0.0], ["S", -3.14, 1.6, 1.55], ["S", -3.15, 1.6, -1.55], ["S", 3.16, 1.6, 1.55], ["S", 3.17, 1.6, -1.55]]}}}, "notes": {"on all the methods": ["Charges from +3 to −1 were calculated, in a supercell of 54 atoms whose images lie 9.5 Å apart. There, at one mean-value k-point, away from Γ, VASP relaxed 32 defect structures with PBEsol, and then, with r²SCAN+rVV10, the best at each charge that the defect held. A relaxation stops, often at its first step in the second functional, once it is predicted to gain under 4 meV more in the first or 8 meV in the second (16 after its first step), and that gain is counted. One that runs out of steps may have up to 50 meV left. The size correction (after Kumagai and Oba) uses a static permittivity of 5.8 to 14.8 by axis. That correction takes the crystal as uniform, and served for the search's comparisons of sites, structures and spins in PBEsol and r²SCAN+rVV10, and for relaxation energies. For the formation energies and levels it was then replaced, in each functional and supercell, by a like correction for a Gaussian charge in a stack of dielectric slabs, one for each layer, with 0.7 Å of vacuum between them and the same overall permittivities. That includes a dipole across the nearest gap between layers, whose size was matched to the far atoms' potentials. None of the tests against measurements used the slabs. Of the structures in PBEsol, 12 began from random distortions, at charges of +1, 0 and −1. Where PBEsol left other forms near the best there, the lowest few were relaxed in r²SCAN+rVV10 too. That stage found no clearly lower state that is counted.", "Only the nearest neighbours are listed, so longer bonds may be left out.", "Every value leaves out spin–orbit coupling, which in r²SCAN+rVV10 hardly changes the host's gap. It is strong in the 5d shell of Re, so any level or spin that involves that shell is less sure.", "The host was relaxed with its symmetry kept. On a coarser k-mesh that both codes took, VASP's gap with the supercell's PAW files differs from our DFT code's in HSE06 by +0.013 eV (+0.9%), and in DD-RSH-CAM by +0.011 eV (+0.7%).", "DD-RSH-CAM's share of exact exchange comes from the electronic permittivity in r²SCAN, and wasn't made self-consistent. Fitted to the screening in the random-phase approximation on r²SCAN's bands, its inverse range is 1.39 Å⁻¹.", "The search can still miss a lower structure. In 91 settled defects of a random sample, twelve further random starting structures at each charge that they held lowered the least energy at some Fermi level by over 0.1 eV in 11, in r²SCAN's first supercell. The median of those falls was 0.4 eV (17% of the gap), and the largest 1.9 eV. Counting unstable charges too, 27 of 424 states fell by over 0.1 eV. This record's values include no such further random structures.", "To scale any error here, 0.1 eV is 6.8% of this crystal's gap in HSE06. The tests and other runs of ours that the methods' notes cite mostly used earlier builds of the programs."], "on r²SCAN+rVV10": ["Aligned by the mean electrostatic potential, HSE06's valence-band top lies 0.29 eV below r²SCAN+rVV10's, and its conduction-band bottom 0.17 eV above r²SCAN+rVV10's, whose gap is 1.02 eV with the supercell's settings. Unless it is said below, a deep level stays put while those edges move, so its depth changes by that edge's shift.", "With r²SCAN+rVV10, VASP also relaxed the states that are stable or nearly so in a larger supercell, of 114 atoms whose images lie 13.8 Å apart, and corrected them likewise. That changed their energies by +0.02 eV at +1, +0.04 eV at 0, +0.05 eV at 0 with the electron trapped and 0.00 eV at −1. In that cell they and the perfect crystal were last relaxed with four k-points in place of one, which by itself changed their energies by up to 0.01 eV, except that a state with a trapped or a widely spread carrier kept one, and takes that change from a state without it. The results include those changes, while the structures and the relaxation that follows a capture are the first cell's. Any other charge takes the change of the nearest one that was repeated without a trapped carrier. Counting from the valence-band top, the first cell alone gave (+1/0) at 1.12 eV.", "At a charge of +1, it has 6 S at 2.39 Å, where Mo had 6 S at 2.40 Å. At a charge of 0, with one unpaired electron and 43% of the atoms' spin on one Re, it has 6 S at 2.37 to 2.40 Å, where Mo had 6 S at 2.40 Å. At a charge of −1, it has 6 S at 2.35 to 2.42 Å, where Mo had 6 S at 2.40 Å.", "At a charge of 0 the defect can capture a hole from the valence-band top, which frees 1.13 eV. The atoms then move, by 2.0 amu^½ Å in mass-weighted distance, and give 0.19 eV to phonons, so the emission peaks at 0.95 eV. By the forces that set off that motion, the phonons' mean energy is 24 meV, and so the Huang–Rhys factor is 7.9. That makes the band 0.16 eV wide at half its height in the cold, and 0.24 eV at 300 K. The two states' parabolas cross 1.2 eV up, which is the classical barrier to capture without light. Any error in HSE06's gap passes into these energies. Stiff modes rule the phonons' mean energy, so the Huang–Rhys factor is a lower bound. This isn't the light of a transition within Re's own d or f shells, which wasn't calculated. In our tests of an earlier version of this method in GaN, emission peaks were 0.15 to 0.9 eV too low, or 4 to 26% of its gap.", "Each layer's mean position in its plane was held, since in a supercell one defect can make whole layers slide, as it couldn't in a large crystal. Where Re has a partly filled d or f shell, its levels are less sure, since r²SCAN misplaces such a shell.", "The level (0/−1) lies inside r²SCAN's own conduction band, and would leave the gap if it moved with that edge to HSE06's. The level (0/−1) lies so near the conduction-band bottom that the charge −1 may not be stable.", "The formation energies count from the elements at 0 K, and not from a real growth, since a compound that limits that is held out so that predictions can be checked on it. So they don't tell how readily the defect forms, and may be below zero."], "on HSE06": ["Our DFT code then relaxed the perfect cell and four of the defect's structures in HSE06, on the same lattice but without dispersion forces. The perfect cell's atoms moved by up to 0.02 Å, which gained 0.14 eV, and the defect's structures were given the same moves beforehand. The valence-band top and the gap of 1.35 eV are HSE06's by our DFT code for the crystal's own cell, whose atoms were relaxed likewise, but on a k-mesh and with its symmetry kept. That narrowed the gap by 0.13 eV.", "At each structure's end our DFT code searched for a lower electronic state, with the net spin free. The atoms were held in that search, so it can miss a state that is lower only once they have moved. For the states that count it found none more than 0.03 eV lower.", "With r²SCAN+rVV10, VASP also relaxed the states that are stable or nearly so in a larger supercell, of 114 atoms whose images lie 13.8 Å apart, and corrected them likewise. That changed their energies by +0.02 eV at +1, +0.04 eV at 0 and 0.00 eV at −1. In that cell they and the perfect crystal were last relaxed with four k-points in place of one, which by itself changed their energies by up to 0.01 eV, except that a state with a trapped or a widely spread carrier kept one, and takes that change from a state without it. HSE06 wasn't run in that cell, and its energies at those charges are given the same changes. Any other charge takes the change of the nearest one that was repeated without a trapped carrier. Where its own electron is spread and not trapped, that state takes the change of the one without it.", "As the Fermi level rises through the gap, the defect's charge goes from +1 to 0, then −1. (+1/0) lies 1.00 eV above the valence-band top and 0.34 eV below the conduction-band bottom. (0/−1) lies 1.34 eV above the valence-band top and 0.00 eV below the conduction-band bottom.", "Counting from the valence-band top, the study from r²SCAN+rVV10's energies, in HSE06's gap of 1.48 eV on r²SCAN's structure, has (+1/0) at 1.13 eV; (0/−1) at 1.45 eV.", "At a charge of +1, it has 6 S at 2.37 Å, where Mo had 6 S at 2.39 Å. At a charge of 0, with one unpaired electron and 56% of the atoms' spin on one Re and one Mo, it has 6 S at 2.35 to 2.39 Å, where Mo had 6 S at 2.39 Å. At a charge of −1, it has 6 S at 2.32 to 2.41 Å, where Mo had 6 S at 2.39 Å, and lies 0.3 Å off the site.", "The defect's own relaxation in HSE06 gained 0.00 eV at +1, 0.00 eV at 0 and 0.02 eV at −1.", "At a charge of 0 the defect can capture a hole from the valence-band top, which frees 1.00 eV. The atoms then move, by 2.0 amu^½ Å in mass-weighted distance, and give 0.20 eV to phonons, so the emission peaks at 0.81 eV. By the forces that set off that motion, the phonons' mean energy is 25 meV, and so the Huang–Rhys factor is 8.0. That makes the band 0.16 eV wide at half its height in the cold, and 0.25 eV at 300 K. The two states' parabolas cross 0.83 eV up, which is the classical barrier to capture without light. Any error in HSE06's gap passes into these energies. Stiff modes rule the phonons' mean energy, so the Huang–Rhys factor is a lower bound. This isn't the light of a transition within Re's own d or f shells, which wasn't calculated. This hybrid's light, as it's calculated here, wasn't checked against measurement.", "Each layer's mean position in its plane was held, since in a supercell one defect can make whole layers slide, as it couldn't in a large crystal. Where Re has a partly filled d or f shell, its levels are less sure, since its starting structures and spins come from semilocal functionals, and a hybrid too can misplace such a shell.", "The level (0/−1) lies so near the conduction-band bottom that the charge −1 may not be stable."], "on DD-RSH-CAM": ["Our DFT code then relaxed the perfect cell and four of the defect's structures in DD-RSH-CAM, on the same lattice but without dispersion forces. The perfect cell's atoms moved by up to 0.02 Å, which gained 0.14 eV, and the defect's structures were given the same moves beforehand. The valence-band top and the gap of 1.38 eV are DD-RSH-CAM's by our DFT code for the crystal's own cell, whose atoms were relaxed likewise, but on a k-mesh and with its symmetry kept. That narrowed the gap by 0.11 eV. DD-RSH-CAM's share of exact exchange falls from 100% at short range to 8% at long range, which is the inverse of the crystal's electronic permittivity, and is half way between at 0.3 Å. Where a band edge is made of d levels whose shell isn't full, DD-RSH-CAM's gap can be far too wide: by 1 to 3 eV in the monoxides from MnO to NiO (Liu et al., 2020, J. Phys.: Condens. Matter 32, 015502). In our tests it is 0.7 eV too wide in TiO₂, whose shell is empty, and in LiCoO₂, whose cobalt has no moment, it is 6.5 eV where HSE06 gives 4.2.", "At each structure's end our DFT code searched for a lower electronic state, with the net spin free. The atoms were held in that search, so it can miss a state that is lower only once they have moved. For the states that count it found none more than 0.03 eV lower.", "With r²SCAN+rVV10, VASP also relaxed the states that are stable or nearly so in a larger supercell, of 114 atoms whose images lie 13.8 Å apart, and corrected them likewise. That changed their energies by +0.02 eV at +1, +0.04 eV at 0 and 0.00 eV at −1. In that cell they and the perfect crystal were last relaxed with four k-points in place of one, which by itself changed their energies by up to 0.01 eV, except that a state with a trapped or a widely spread carrier kept one, and takes that change from a state without it. DD-RSH-CAM wasn't run in that cell, and its energies at those charges are given the same changes. Any other charge takes the change of the nearest one that was repeated without a trapped carrier. Where its own electron is spread and not trapped, that state takes the change of the one without it.", "As the Fermi level rises through the gap, the defect's charge goes from +1 to 0, then −1. (+1/0) lies 0.99 eV above the valence-band top and 0.38 eV below the conduction-band bottom. (0/−1) lies 1.36 eV above the valence-band top and 0.01 eV below the conduction-band bottom.", "Counting from the valence-band top, the study from r²SCAN+rVV10's energies, in HSE06's gap of 1.5 eV, has (+1/0) at 1.13 eV; (0/−1) at 1.45 eV. That puts (+1/0) 0.34 eV and (0/−1) 0.03 eV below HSE06's conduction-band bottom.", "At a charge of +1, it has 6 S at 2.37 Å, where Mo had 6 S at 2.39 Å. At a charge of 0, with one unpaired electron and 57% of the atoms' spin on one Re and one Mo, it has 6 S at 2.35 to 2.39 Å, where Mo had 6 S at 2.39 Å. At a charge of −1, it has 6 S at 2.32 to 2.41 Å, where Mo had 6 S at 2.39 Å, and lies 0.3 Å off the site.", "The defect's own relaxation in DD-RSH-CAM gained 0.00 eV at +1, 0.00 eV at 0 and 0.01 eV at −1.", "At a charge of 0 the defect can capture a hole from the valence-band top, which frees 0.99 eV. The atoms then move, by 2.0 amu^½ Å in mass-weighted distance, and give 0.19 eV to phonons, so the emission peaks at 0.80 eV. By the forces that set off that motion, the phonons' mean energy is 24 meV, and so the Huang–Rhys factor is 7.9. That makes the band 0.16 eV wide at half its height in the cold, and 0.24 eV at 300 K. The two states' parabolas cross 0.83 eV up, which is the classical barrier to capture without light. Any error in DD-RSH-CAM's gap passes into these energies. Stiff modes rule the phonons' mean energy, so the Huang–Rhys factor is a lower bound. This isn't the light of a transition within Re's own d or f shells, which wasn't calculated. This hybrid's light, as it's calculated here, wasn't checked against measurement.", "Each layer's mean position in its plane was held, since in a supercell one defect can make whole layers slide, as it couldn't in a large crystal. Where Re has a partly filled d or f shell, its levels are less sure, since its starting structures and spins come from semilocal functionals, and a hybrid too can misplace such a shell.", "The level (0/−1) lies so near the conduction-band bottom that the charge −1 may not be stable."]}, "run_times": ["HSE06 single point, with a search for lower states, in our DFT code (54 atoms): 173 s on 8 vCPUs (AMD EPYC).", "HSE06 relaxation, with a search for lower states, in our DFT code, 5 runs (54 atoms): 100 to 1,126 s each on 8 vCPUs (AMD EPYC, Intel Xeon).", "HSE06 band edges of the host in our DFT code, 2 runs (6 atoms): 11 to 12 s each on 16 vCPUs (AMD EPYC, Intel Xeon).", "HSE06 relaxation of the host's own cell in our DFT code (6 atoms): 13 s on 8 vCPUs (AMD EPYC).", "DD-RSH-CAM single point, with a search for lower states, in our DFT code (54 atoms): 247 s on 8 vCPUs (AMD EPYC).", "DD-RSH-CAM relaxation, with a search for lower states, in our DFT code, 5 runs (54 atoms): 138 to 1,098 s each on 8 vCPUs (AMD EPYC, Intel Xeon).", "DD-RSH-CAM band edges of the host in our DFT code, 2 runs (6 atoms): 12 to 15 s each on 16 vCPUs (AMD EPYC, Intel Xeon).", "DD-RSH-CAM relaxation of the host's own cell in our DFT code (6 atoms): 11 s on 8 vCPUs (AMD EPYC).", "HSE06 single point, with a search for lower states, in our DFT code (54 atoms): 16 s on one H200.", "DD-RSH-CAM single point, with a search for lower states, in our DFT code (54 atoms): 12 s on one H200.", "HSE06 single point of a reference in our DFT code, 2 runs (1 to 2 atoms): 11 to 20 s each on 8 vCPUs (AMD EPYC).", "r²SCAN+rVV10 single point, with a search for lower states, in our DFT code, 4 runs (54 atoms): 53 to 79 s each on 8 vCPUs (AMD EPYC).", "r²SCAN+rVV10 single point of a reference in our DFT code, 2 runs (1 to 2 atoms): 4 to 6 s each on 8 vCPUs (AMD EPYC).", "G₀W₀ of the host in our DFT code (6 atoms): 5 s on 32 vCPUs (AMD EPYC).", "G₀W₀ of a doped supercell in our DFT code, 2 runs (54 atoms): 47 to 50 s each on 16 vCPUs (AMD EPYC)."]}